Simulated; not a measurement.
{"series": "Adatoms on one layer of pseudomorphic Ta on Mo(110)", "what_changes": "the adatom", "about": "These values are gathered from the members' own records, and the series may have further members that aren't given here. A pair of members is compared in the methods that have both. The methods disagree on it if two put it in opposite orders, each by more than any stated margin, and it's otherwise too close to tell if one is within that margin. Signs are counted likewise. A percentage is null where the mean size is within the margin. Agreement between methods doesn't show that they're right.", "quantities": [{"quantity": "barrier for hopping, in the easiest direction, in eV", "methods_and_checks": ["Plane-wave PAW in the DFT code. Sites and paths were searched on a learned potential that was corrected to each member's first method, and were converged in every semilocal one, while any hybrid's values are single points. A barrier for hopping is the highest saddle on the lowest route that was found from the adatom's lowest site to a copy of it, less that site's energy. On flat faces, mostly of metals, r²SCAN+rVV10's barriers have a median error of 26% against 87 measurements, which misses our mark of 20%. No strained, capped, alloyed or partly covered metal was among them."], "members": [{"member": "Co", "note": "Its own record lists a doubt.", "r²SCAN+rVV10": 0.412, "PBEsol": 0.619, "RPBE": 0.509}, {"member": "Cu", "r²SCAN+rVV10": 0.287, "PBEsol": 0.298, "RPBE": 0.245}, {"member": "Mo", "r²SCAN+rVV10": 0.454, "PBEsol": 0.499, "RPBE": 0.479}, {"member": "Ru", "r²SCAN+rVV10": 0.708, "PBEsol": 0.721, "RPBE": 0.682}, {"member": "W", "r²SCAN+rVV10": 0.6, "PBEsol": 0.62, "RPBE": 0.602}], "agreement": {"margin": 0.02, "all methods": {"on_each_member's_sign": {"agree": 5, "disagree": 0}, "on_each_pair's_order": {"agree": 8, "disagree": 1, "too_close_to_tell": 1}}, "PBEsol against r²SCAN+rVV10": {"on_each_member's_sign": {"agree": 5, "disagree": 0}, "on_each_pair's_order": {"agree": 8, "disagree": 1, "too_close_to_tell": 1}, "mean_difference": 0.0592, "mean_absolute_difference_as_percent_of_the_mean_size": 12.0, "mean_absolute_difference_in_changes_between_members_as_percent_of_their_mean_size": 41.2}, "RPBE against r²SCAN+rVV10": {"on_each_member's_sign": {"agree": 5, "disagree": 0}, "on_each_pair's_order": {"agree": 9, "disagree": 1}, "mean_difference": 0.0112, "mean_absolute_difference_as_percent_of_the_mean_size": 7.8, "mean_absolute_difference_in_changes_between_members_as_percent_of_their_mean_size": 31.9}}}, {"quantity": "adsorption energy, in eV", "methods_and_checks": ["Plane-wave PAW in the DFT code. Sites and paths were searched on a learned potential that was corrected to each member's first method, and were converged in every semilocal one, while any hybrid's values are single points. An adsorption energy is from the clean slab and the free atom, and is negative where the atom binds. Against 26 measured adsorption energies of metal atoms, nearly all on metals, r²SCAN+rVV10's median error is 26% (0.53 eV; always guessing the measured median gives 15%), and it binds too strongly in 21. That misses our mark of 10%."], "members": [{"member": "Co", "note": "Its own record lists a doubt.", "r²SCAN+rVV10": -4.49, "PBEsol": -5.453, "RPBE": -4.197}, {"member": "Cu", "r²SCAN+rVV10": -4.017, "PBEsol": -3.968, "RPBE": -3.194}, {"member": "Mo", "r²SCAN+rVV10": -4.279, "PBEsol": -5.296, "RPBE": -4.171}, {"member": "Ru", "r²SCAN+rVV10": -6.565, "PBEsol": -7.45, "RPBE": -6.084}, {"member": "W", "r²SCAN+rVV10": -5.864, "PBEsol": -6.661, "RPBE": -5.503}], "agreement": {"margin": 0.02, "all methods": {"on_each_member's_sign": {"agree": 5, "disagree": 0}, "on_each_pair's_order": {"agree": 10, "disagree": 0}}, "PBEsol against r²SCAN+rVV10": {"on_each_member's_sign": {"agree": 5, "disagree": 0}, "on_each_pair's_order": {"agree": 10, "disagree": 0}, "mean_difference": -0.723, "mean_absolute_difference_as_percent_of_the_mean_size": 14.7, "mean_absolute_difference_in_changes_between_members_as_percent_of_their_mean_size": 34.4}, "RPBE against r²SCAN+rVV10": {"on_each_member's_sign": {"agree": 5, "disagree": 0}, "on_each_pair's_order": {"agree": 10, "disagree": 0}, "mean_difference": 0.413, "mean_absolute_difference_as_percent_of_the_mean_size": 8.2, "mean_absolute_difference_in_changes_between_members_as_percent_of_their_mean_size": 24.2}}}]}